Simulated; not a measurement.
{"film": "amorphous Ga–Zn oxide (Ga:Zn = 1:2)", "defect": "one added H", "method": "Plane-wave PAW DFT in VASP 6.6.1, with the potentials In_d, Ga_d_GW, Zn, O and H, at 450 eV, in a periodic amorphous cell of about 72 metal atoms, made self-consistent at the one k-point (¼, ¼, ¼). Each run begins with a rough one in PBEsol, which in a charged cell gives a BRMIX warning, as it starts from neutral atoms. Every run is a single point at a structure that r²SCAN relaxed in our DFT code, in a cell that a learned potential had quenched. A defect's structure is a minimum from a search about one site. It needn't be the lowest there, nor its charge the stable one. The cell has one defect for about 100 O, and a uniform background cancels any charge. Its O are matched to the perfect film's by the least movement, which also names any vacant site, and a distance from the defect is from the nearest of that site and its H. r²SCAN and LAK are meta-GGAs, and HSE06 is a screened hybrid. A shift is a core electron's binding energy, as XPS sees it, less its element's mean in the perfect cell. An initial-state shift has no hole, and is that of the depth of r²SCAN's 1s level, for the metals too. A shift with the hole comes from the cost in total energy of taking an electron from one atom's O 1s, In 3d, Ga 2p or Zn 2p shell and out of the cell, while the valence electrons relax, without spin, and the atoms and the other core electrons are held. That cost less the 1s level's depth is set against its mean over eight O, or two atoms of that metal, drawn at random from the perfect cell, and the difference is added to the initial-state shift. A defect's cell is aligned with the perfect one on the levels of the half of the atoms that lie furthest from the defect. The atoms described are any hydroxyl's O, the nearest metal to any H on metal and, where electrons are trapped, the nearby metal or pair of metals whose spheres gain most s electrons in r²SCAN. Beside an H, those must also match the metals that hold the electrons in our DFT code. If that leaves no O or no metal, the most changed one is added, which is that within 4 Å whose 1s level the defect moves most, up or down. In, Ga and Zn count as bonded to O within 2.65, 2.35 and 2.5 Å, and to H within 2.45, 2.2 and 2.25, and H to O within 1.3.", "film's_making": "The film is modelled by 7 cubic, periodic and stoichiometric cells of 156 atoms, with no surface and no hydrogen of their own. A learned potential cooled each from a melt, at 30 K/ps from 1,900 to 700 K, at no pressure. Most compositions were cooled more slowly, but those like this one then tend to crystallise. 1 more of this film's cells was dropped for beginning to crystallise. r²SCAN relaxed the cells to zero pressure, though a cube keeps a shear stress of about 1 GPa, and aged them: it put a vacancy (neutral, and +2) or a proton at each O, or a hydride beside each metal atom, relaxed, undid that and relaxed again, and kept any form that was over 0.04 eV lower with no O–O or metal–metal bond. A wider search can still find lower ones. A sputtered or ALD film isn't made so, and its structure may differ.", "known_errors": "An initial-state shift can have the wrong sign beside a defect: in our first 450 or so defects, r²SCAN's hole added 0.4 to 1.0 eV at a hydroxyl, and took 0.3 to 1.0 eV from a metal with trapped electrons, 0.2 ± 0.1 from a hydride's metal and 0.1 ± 0.2 from an O beside a vacancy. Beside a charged defect that was alone, with no free carriers, the shifts would be roughly 0.2 eV higher for each positive charge and lower for each negative one, which can be 100% of them, and that isn't added. The few drawn atoms leave the zero of the shifts with a hole unsure by about 0.04 eV, or 8% of a shift of 0.5 eV. In five defects' cells, a cutoff of 600 eV or four k-points moved r²SCAN's shifts by at most 0.01 eV, or 2% of their mean size. Between gases, such shifts were within about 5% of those of PySCF with all electrons, though each metal had only two or three gases. No larger cell was tried, and no second code has repeated a film.", "lab_check": "Against hydroxyls' measured O 1s shifts in eight crystalline hydroxides and oxyhydroxides, r²SCAN's were 14% (0.16 eV) off on average, mostly too small, which passes our bar of 25%. LAK's and HSE06's were 12% off. In amorphous InGaZnO₄, ZnGa₂O₄ and ZnAl₂O₄, seven separations of O 1s from a metal's line, less the same in that metal's own oxide, were 92% (0.23 eV) off in r²SCAN, which misses that bar, though the sources themselves scatter by 0.1 to 0.3 eV. The shifts of metal–metal bonds in GaSe and InSe had the right sign and were 33% too small, but are too few for a test. No shift at a vacancy or a hydride was checked.", "series": "XPS shifts: added H atoms in amorphous Ga–Zn oxide (Ga:Zn = 1:2)", "cell": {"name": "cell 6, site 73", "atoms_with_no_defect": "Ga24 Zn48 O84", "side_Å": 12.54, "film's_density_g/cm³": 5.14}, "charge": "−1", "hydrogen_is": "H on metal", "atoms_within_4_Å_of_the_defect_or_described_below,_by_their_numbers_in_this_cell,_xyz_in_Å": "H 156: 0.00 0.00 0.00; Ga 9: 0.83 -0.84 -1.03; O 127: -0.25 -1.17 -2.53; O 88: 1.24 -2.51 -0.23; O 73: -0.06 2.21 1.81; Zn 44: -2.61 1.18 -0.11; O 130: 2.34 -0.08 -1.70; O 87: -2.90 -0.58 -0.82; O 96: -1.56 2.40 -1.15; Zn 46: 1.78 2.21 1.24; Ga 0: -2.03 -0.86 -2.37; Zn 50: -0.58 3.33 0.23; O 106: -2.77 1.01 1.78; O 78: 3.16 0.78 1.16; Ga 17: -1.34 1.44 2.84; Ga 12: -0.03 -3.60 0.51; O 74: -1.80 -3.25 0.21; O 100: 1.31 3.61 -0.12; Zn 70: 3.84 -0.07 -0.53; Ga 4: -1.13 2.30 -2.92", "about_this_form": ["This form came from a search for H on metal, which usually isn't the lowest at this charge: in r²SCAN a hydroxyl beside a metal–metal bond is often lower."], "atoms": [{"line": "O 1s of atom 88", "is": "the most changed O within 4 Å", "neighbours_(and_how_many_O_each_metal_has)": "Ga at 1.83 Å (4 O), Ga at 1.89 Å (3 O), Zn at 1.98 Å (4 O)", "from_the_defect_Å": 2.81, "in_the_perfect_film": "Ga at 1.83 Å (4 O), Ga at 1.87 Å (4 O), Zn at 2.03 Å (4 O)", "moved_from_there_Å": 0.15, "initial-state_shift_in_r²SCAN_eV": -0.05, "of_which_the_change_from_the_perfect_film_eV": -0.49, "shift_with_the_hole_eV": {"r²SCAN": 0.07, "LAK": 0.1, "HSE06": 0.08}}, {"line": "Ga 2p of atom 9", "is": "the nearest metal to an H on metal", "neighbours": "O at 1.82, 1.88 and 1.89 Å; H at 1.57 Å; nearest metal Zn at 3.15 Å", "from_the_defect_Å": 1.57, "in_the_perfect_film": "O at 1.79, 1.82, 1.83 and 1.99 Å; nearest metal Zn at 2.94 Å", "moved_from_there_Å": 1.14, "initial-state_shift_in_r²SCAN_eV": -0.46, "of_which_the_change_from_the_perfect_film_eV": -0.69, "shift_with_the_hole_eV": {"r²SCAN": -0.5, "LAK": -0.51, "HSE06": -0.55}}], "other_atoms_within_4_Å": {"columns": "the atom (and its neighbours), its distance from the defect in Å, its initial-state shift in r²SCAN, and the change in that from the perfect film, in eV", "rows": ["O 127 (Ga2Zn) 2.80 -0.10 -0.40", "O 73 (GaZn2) 2.86 -0.62 0.00", "Zn 44 (4 O) 2.86 -0.14 0.08", "O 130 (GaZn2) 2.90 -0.74 -0.36", "O 87 (GaZn2) 3.07 -0.18 0.02", "O 96 (GaZn2) 3.08 0.12 0.02", "Zn 46 (4 O) 3.09 -0.08 0.03", "Ga 0 (4 O) 3.24 -0.09 -0.11", "Zn 50 (4 O) 3.38 -0.32 0.03", "O 106 (GaZn2) 3.44 -0.15 0.06", "O 78 (Zn4) 3.45 -0.02 0.01", "Ga 17 (4 O) 3.46 -0.71 0.06", "Ga 12 (4 O) 3.64 0.17 -0.17", "O 74 (GaZn2) 3.72 -0.13 0.02", "O 100 (GaZn2) 3.84 -0.56 -0.07", "Zn 70 (4 O) 3.88 -0.57 -0.07", "Ga 4 (4 O) 3.89 0.48 0.01"]}, "initial-state_shifts_in_r²SCAN_of_the_cell's_84_O": {"mean_change_from_the_perfect_film_of_the_10_within_4_Å_eV": -0.12, "greatest_eV": {"here": 0.84, "at_the_same_sites_in_the_perfect_film": 0.89}, "number_over_+0.8_eV": {"here": 1, "at_the_same_sites_in_the_perfect_film": 1}}, "rough_addition_to_the_shifts_beside_the_defect_if_it_were_alone,_with_no_background_or_free_carriers,_as_a_point_charge_in_the_film's_calculated_static_permittivity_eV": -0.25, "mean_seconds_for_one_hole_on_16_vCPUs,_with_the_last_two_starting_from_r²SCAN's_orbitals": {"the start in PBEsol": 196, "r²SCAN": 218, "LAK": 231, "HSE06": 2095}, "run_times": ["r²SCAN ground state, with core levels and field gradients, in VASP, 2 runs (156 to 157 atoms): 312 to 522 s each on 16 vCPUs (AMD EPYC).", "single points with a core hole in r²SCAN, then LAK, then HSE06, in VASP, 2 runs (157 atoms): 2,204 to 3,281 s each on 16 vCPUs (Intel Xeon).", "LAK ground state, with core levels and field gradients, in VASP (157 atoms): 484 s on 16 vCPUs (Intel Xeon).", "HSE06 ground state, with core levels and field gradients, in VASP (157 atoms): 3,282 s on 16 vCPUs (AMD EPYC)."]}